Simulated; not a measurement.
{"formula": "CsH2PO4", "space_group": "P2_1/m", "property": "band gap", "method": {"name": "HSE06, without phonons or spin–orbit coupling, but for the values that name the coupling", "program": "dft"}, "notes": ["Coordinates of k are in the reciprocal axes of the conventional cell.", "The remaining notes are on the crystal's structure and ground state.", "A measured crystal that otherwise matches it is reported with a distortion to a lower symmetry, which the calculated one lacks."], "caution": "The crystal's structure or ground state is in some doubt; see the notes after the results.", "values": {"band_gap_eV": 7.09, "gap_type": "indirect", "valence_top_at": "zone-boundary point k = (0.5, 0, 0)", "conduction_bottom_at": "Γ", "least_direct_gap_eV": 7.19, "least_direct_gap_at": "Γ", "band_gap_with_spin_orbit_eV": 7.1}, "structure": {"cell": {"a": 4.916, "b": 6.296, "c": 7.907, "beta": 108.39}, "sites": [["Cs", "2e", 0.4717, 0.25, 0.7341], ["H", "2a", 0, 0, 0], ["H", "2e", 0.676, 0.25, 0.3502], ["P", "2e", 0.028, 0.25, 0.2325], ["O", "2e", 0.3477, 0.25, 0.3191], ["O", "2e", 0.8908, 0.25, 0.3885], ["O", "4f", 0.0851, 0.5486, 0.8792]], "relaxed_in": "r²SCAN", "starting_structure": "a calculated one from the Materials Project"}, "ground_state": {"method": "r²SCAN", "program": "dft", "energy_above_hull_meV_per_atom": 5, "band_gap_eV": 5.98, "magnetic_order": "none"}, "notes_on_the_results": {"notes": ["The gap with spin–orbit coupling is HSE06's, plus the 0.01 eV that the coupling adds to the gap in r²SCAN on this structure.", "The remaining notes are on the crystal's structure and ground state.", "The crystal lies 5 meV per atom above another structure of this formula, one from the Materials Project in space group P2_1/c."], "on_the_method": {"known_error": "In our tests on 19 crystals other than halides to which it gave over 6 eV, HSE06 missed the measured gap, mostly an edge of absorption, by 0.65 eV on average, and was usually too narrow."}}, "run_times": {"this_property": ["HSE06 single point with band energies (16 atoms, 24 k-points, bands at 4 k-points): 12 s on 16 vCPUs (AMD EPYC).", "r²SCAN+SOC single point with band energies (16 atoms, 54 k-points, with a search for the band edges over many further k-points): 11 s on 16 vCPUs (AMD EPYC).", "Together these used 6.1 vCPU-minutes.", "Of these, the runs added for a study of the band edges with spin–orbit coupling (methods run: r²SCAN+SOC) used 2.9 vCPU-minutes.", "A calculation may also rest on runs that weren't added for it."]}}